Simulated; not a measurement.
{"formula": "Ba5Sb", "space_group": "P4/mmm", "property": "electric field gradients and quadrupole couplings", "method": {"name": "r²SCAN", "program": "dft", "known_error": "In our tests on 74 crystals, none a known magnet or with a U, 83 quadrupole couplings lay typically 10% from the measured ones, but small ones can be far off, and in four salts with nearly degenerate d orbitals Fe's Mössbauer splittings were mostly 1.6 to 3 times too large."}, "notes": ["The gradients are for atoms at rest. Vzz is the tensor's principal value of largest size. A coupling is the size of eQVzz/h, for the isotope's tabulated quadrupole moment Q (Stone, IAEA, INDC(NDS)-0833, 2021). A site's number counts its element's sites in the structure's order.", "Spin–orbit coupling is left out, which can move the gradients at and beside Sb. In our tests it moved some heavy elements' by next to nothing, and Bi's in Bi₂Se₃ by over half.", "The gradients are those of the magnetic state, whose order, uneven filling of the orbitals or slight distortion can give a site a gradient or an asymmetry that the structure's symmetry forbids. Where it makes a site's atoms differ, the largest is given. An NQR line leaves out the hyperfine field of that order, which would split it."], "caution": "Some of these results are doubtful; see the notes after them.", "values": {"sites": {"Ba1": {"Vzz_1e21_V_per_m2": -5.64, "asymmetry": 0.0, "isotope": "137Ba", "quadrupole_coupling_size_MHz": 32.2, "highest_NQR_line_MHz": 16.1}, "Ba2": {"Vzz_1e21_V_per_m2": 5.35, "asymmetry": 0.0, "isotope": "137Ba", "quadrupole_coupling_size_MHz": 30.5, "highest_NQR_line_MHz": 15.3}, "Ba3": {"Vzz_1e21_V_per_m2": -3.31, "asymmetry": 0.0, "isotope": "137Ba", "quadrupole_coupling_size_MHz": 18.9, "highest_NQR_line_MHz": 9.44}, "Sb": {"Vzz_1e21_V_per_m2": 9.6, "asymmetry": 0.0, "Vzz_axis": "along c", "isotope": "121Sb", "quadrupole_coupling_size_MHz": 126, "highest_NQR_line_MHz": 37.8}}}, "structure": {"cell": {"a": 4.376, "c": 18.459}, "sites": [["Ba", "1a", 0, 0, 0], ["Ba", "2g", 0, 0, 0.4038], ["Ba", "2h", 0.5, 0.5, 0.1933], ["Sb", "1d", 0.5, 0.5, 0.5]], "relaxed_in": "r²SCAN", "starting_structure": "a calculated one from the Alexandria database"}, "ground_state": {"method": "r²SCAN", "program": "dft", "energy_above_hull_meV_per_atom": null, "magnetic_order": "antiferromagnetic"}, "notes_on_the_results": {"notes": ["By Löwdin's projections, Sb's p orbital along the axis of Vzz holds 1.31 electrons, and the two across it 1.29 each on average. These counts move charge from anions to cations, so they compare only between sites with like neighbours, and to about 0.03 electron. In our tests an imbalance of under 0.2 electron followed the gradient poorly.", "At Ba1, Ba2 and Ba3, a coarser mesh of k-points may change the gradient by up to a quarter, or by 0.04 × 10²¹ V/m² where it is small.", "The remaining notes are on the crystal's structure and ground state.", "Each spin is spread over several atoms or lies between them. The spin density's absolute value adds up to 2.60 μB per formula unit, and the moments within atomic spheres, without their signs, to 0.33. The state that counts as parallel spins has a net moment of 1.05 μB per formula unit, though part of that state's own spin density is opposed, so that its absolute value adds up to 2.62. DFT often gives a metal weak moments that the real one lacks, so this one's may not be real."]}, "run_times": {"this_property": ["r²SCAN single point with electric field gradients, 2 runs (12 atoms, spin-polarised): 2.3 min (128 k-points) and 3.8 min (288 k-points) on 4 vCPUs (Intel Xeon).", "r²SCAN single point (12 atoms, 128 k-points, spin-polarised): 3.3 min on 4 vCPUs (Intel Xeon).", "Together these used 37 vCPU-minutes."]}}